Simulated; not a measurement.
{"formula": "La3Rh2PdIn3", "space_group": "P-62m", "property": "Bader charges", "method": {"name": "r²SCAN, with Bader's analysis of the density", "program": "our DFT code", "known_error": "In our tests on over 100 crystals, our DFT code's and VASP's mean charges of an element differed by 0.01 e in the median, and by about 0.3 e at most, in perchlorates, where our DFT code's match a calculation with all the electrons."}, "notes": ["A Bader charge is not an oxidation state: in a salt it's usually smaller, and in an alloy it also counts how the atoms share the space.", "Our own script averages the atoms' charges, and gives any maximum of the density on a bond between two like atoms of a non-metal or metalloid to those atoms.", "Electrons between the atoms, as in an electride, count as an atom's unless the density has a maximum there."], "values": {"mean_charges_e": {"La": 1.4, "Rh": -1.37, "Pd": -1.12, "In": -0.11}, "mean_basin_volumes_Å3": {"La": 22.3, "Rh": 25.9, "Pd": 22.8, "In": 23.3}}, "structure": {"cell": {"a": 7.673, "c": 4.146}, "sites": [["La", "3f", 0.4176, 0, 0], ["Rh", "2d", "1/3", "2/3", 0.5], ["Pd", "1a", 0, 0, 0], ["In", "3g", 0.7532, 0, 0.5]], "relaxed_in": "r²SCAN", "starting_structure": "a calculated one from the Open Quantum Materials Database"}, "ground_state": {"method": "r²SCAN", "program": "our DFT code", "energy_above_hull_meV_per_atom": 6, "magnetic_order": "none"}, "run_times": {"this_property": ["Our DFT code, r²SCAN single point with Bader charges (9 atoms, 588 k-points): 45 s on 4 vCPUs (AMD EPYC)."]}}